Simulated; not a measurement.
{"formula": "MgTiF6", "space_group": "R-3", "property": "Seebeck coefficient against doping and temperature", "of": {"carriers": "holes"}, "method": {"name": "Boltzmann equation at a constant relaxation time, on r²SCAN's bands with spin–orbit coupling", "program": "The DFT code and BoltzTraP2 26.3.1", "known_error": "In our only tests with gaps over 1 eV in r²SCAN, on three oxides and TiCoSb, whose gaps reach 2.2 eV, it fell short of all 14 measured coefficients, typically by a third."}, "notes": ["BoltzTraP2 interpolated the bands from 60 k-points that symmetry leaves distinct, and misses further points near the edges by about 1 meV.", "Each mass is that of one parabolic band with as many holes and the same conductivity or Seebeck coefficient.", "The values without an axis are for grains of all orientations side by side.", "While one sign of carrier conducts, the coefficient depends on how the relaxation time changes with energy, and not on its length. The second set of values has scattering in proportion to the density of states, which in doped crystals missed measurements by more, nearly always falling short, and sometimes had the wrong sign.", "Doping only moves the Fermi level in the static crystal's bands, which is crude at 10²¹ per cm³. Phonon drag and polarons are left out, and whether the crystal can be so doped or so heated isn't calculated.", "The remaining notes are on the crystal's structure and ground state.", "The gap of a halide in r²SCAN is typically 25 to 35% too narrow, by our tests."], "caution": "Some of these results are doubtful; see the notes after them.", "values": {"net_doping_per_cm3": [1e+18, 1e+19, 1e+20, 1e+21], "seebeck_coefficient_microvolt_per_K": {"300 K": [844, 646, 448, 254], "600 K": [896, 698, 499, 300], "900 K": [928, 730, 531, 333]}, "seebeck_coefficient_with_scattering_by_density_of_states_microvolt_per_K": {"300 K": [765, 567, 372, 200], "600 K": [865, 666, 468, 273], "900 K": [906, 708, 510, 312]}, "seebeck_coefficient_by_axis_microvolt_per_K": {"a": {"300 K": [854, 656, 458, 262], "600 K": [899, 701, 502, 303], "900 K": [930, 732, 533, 335]}, "c": {"300 K": [828, 630, 432, 240], "600 K": [890, 692, 493, 295], "900 K": [924, 726, 527, 329]}}, "conductivity_over_relaxation_time_1e18_per_ohm_m_s": {"300 K": [0.0038, 0.038, 0.38, 3.8], "600 K": [0.0033, 0.033, 0.33, 3.2], "900 K": [0.0027, 0.027, 0.27, 2.7]}, "conductivity_over_relaxation_time_by_axis_1e18_per_ohm_m_s": {"a": {"300 K": [0.0035, 0.035, 0.35, 3.5], "600 K": [0.0031, 0.031, 0.31, 3.1], "900 K": [0.0026, 0.026, 0.26, 2.6]}, "c": {"300 K": [0.0045, 0.045, 0.45, 4.3], "600 K": [0.0035, 0.035, 0.35, 3.5], "900 K": [0.0029, 0.029, 0.29, 2.8]}}, "fermi_level_below_the_valence_band_top_eV": {"300 K": [-0.18, -0.12, -0.06, 0.01], "600 K": [-0.42, -0.3, -0.18, -0.06], "900 K": [-0.68, -0.5, -0.32, -0.14]}, "conductivity_mass_in_electron_masses": {"300 K": [7.4, 7.4, 7.4, 7.4], "600 K": [8.6, 8.6, 8.7, 8.8], "900 K": [10, 10, 10, 11]}, "seebeck_mass_in_electron_masses": {"300 K": [15, 15, 15, 15], "600 K": [11, 11, 11, 11], "900 K": [9.6, 9.6, 9.6, 9.5]}, "highest_power_factor_over_relaxation_time_1e10_W_per_m_K2_s": {"300 K": 24, "600 K": 29, "900 K": 30}, "doping_at_that_power_factor_per_cm3": {"300 K": 1e+21, "600 K": 1e+21, "900 K": 1e+21}, "seebeck_coefficient_at_that_power_factor_microvolt_per_K": {"300 K": 254, "600 K": 300, "900 K": 333}, "gap_of_these_bands_eV": 5.33}, "structure": {"cell": {"a": 5.241, "c": 13.344}, "sites": [["Mg", "3a", 0, 0, 0], ["Ti", "3b", 0, 0, 0.5], ["F", "18f", 0.0101, 0.425, 0.2475]], "relaxed_in": "r²SCAN", "starting_structure": "a calculated one from the Materials Project"}, "ground_state": {"method": "r²SCAN", "program": "dft", "energy_above_hull_meV_per_atom": 0, "magnetic_order": "none"}, "notes_on_the_results": {"notes": ["The holes are so heavy that they may hop rather than move in bands, which the calculation assumes.", "The bands have a gap of 5.33 eV, against a gap of 5.35 eV without spin–orbit coupling.", "Within 0.3 eV of their top, the valence bands have maxima at Γ (one valley), at Γ (one valley, 0.02 eV lower) and at a point near k = (0.19, −0.05, 0.02) (one valley, 0.19 eV lower). Here k is in the reciprocal axes of the conventional cell. Valleys with a barrier of under 15 meV between them count as one.", "The highest power factor is sought among the dopings of 10¹⁷ to 10²¹ per cm³ that give the coefficient the carriers' own sign, and leave the Fermi level within 0.5 eV of the gap. At 300, 600 and 900 K it is still rising at one of those limits."]}, "run_times": {"this_property": ["r²SCAN+SOC single point with band energies, 2 runs (8 atoms, 98 k-points): 5 s (bands at 28 k-points) and 9 s (bands at 60 k-points) on 16 vCPUs.", "BoltzTraP2, band interpolation and Boltzmann transport (8 atoms, 12 bands, 60 irreducible k-points): 9 s on 4 vCPUs (Intel Xeon).", "BoltzTraP2, band interpolation and search for valleys (8 atoms, 12 bands, 60 irreducible k-points): 2 s on 4 vCPUs (Intel Xeon).", "Together these used 4.5 vCPU-minutes."]}}